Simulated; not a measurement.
{"formula": "GaV2O6", "space_group": "Cm", "property": "spontaneous polarisation and its reversal", "method": {"name": "r²SCAN+U (U = 1 eV on V), with a search for a non-polar structure from which the Berry phase could be followed, at 0 K", "program": "The DFT code, with our own scripts for that search", "known_error": "The search can miss a real ferroelectric, as in our tests it did NaNO₂, which reverses by turning its groups."}, "notes": ["The remaining notes are on the crystal's structure and ground state.", "r²SCAN+U can choose the wrong magnetic order, or give one to a crystal that really has none.", "A U can give moments to a compound with one d electron that really has none, as it does the metal SrVO₃, and VO₂, whose ions really pair."], "caution": "The crystal's structure or ground state is in some doubt; see the notes after the results.", "structure": {"cell": {"a": 9.727, "b": 3.32, "c": 6.966, "beta": 95.04}, "sites": [["Ga", "2a", 0, 0, 0], ["V", "2a", 0.2427, 0, 0.6736], ["V", "2a", 0.727, 0, 0.2939], ["O", "2a", 0.091, 0, 0.765], ["O", "2a", 0.1724, 0, 0.3825], ["O", "2a", 0.3676, 0, 0.8584], ["O", "2a", 0.5891, 0, 0.0893], ["O", "2a", 0.7854, 0, 0.5844], ["O", "2a", 0.8738, 0, 0.189]], "relaxed_in": "r²SCAN+U (U = 1 eV on V)", "starting_structure": "a calculated one from the Alexandria database"}, "values": {"spontaneous_polarisation_μC_per_cm2": null, "switching_barrier_upper_bound_meV_per_atom": null, "polar_well_depth_upper_bound_meV_per_atom": null, "ideal_switching_field_upper_bound_MV_per_cm": null}, "ground_state": {"method": "r²SCAN+U", "program": "dft", "energy_above_hull_meV_per_atom": 77, "magnetic_order": "ferromagnetic", "kind_of_order_is_decided_in_this_method": false}, "notes_on_the_results": {"notes": ["No polarisation is given. It would be the change from a non-polar structure that lies halfway between the crystal and a copy with its whole polarisation reversed. No such structure was found in the crystal's own cell that the atoms could reach by moving directly, without colliding, by up to 1.2 Å each and 0.56 Å as a root mean square. A non-polar structure that leads to no such copy may still lie within those distances. Routes that move the atoms far, as a large turn of a group does, or that shear the cell much, as sliding layers do, aren't tried. Nor are those in which spins turn over, or electrons hop between atoms.", "The remaining notes are on the crystal's structure and ground state.", "The magnetic order is undecided, since the lowest states are too close to rank with confidence.", "The gap depends on the order: in r²SCAN+U and on the same k-points, another state, with opposed spins and no net moment, has a gap that is 0.08 eV wider."]}}